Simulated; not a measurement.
{"formula": "BiCo(PO4)2", "space_group": "P-3m1", "property": "band gap", "method": {"name": "HSE06, without phonons or spin–orbit coupling, but for the values that name the coupling", "program": "dft", "known_error": "In our tests on 44 magnetic insulators of 3d metals, HSE06 missed the measured gap, mostly an edge of absorption, by 0.7 eV on average, and was usually too wide."}, "notes": ["Whether the gap is direct is judged in the zone of the magnetic cell, which is twice as large as the crystal's primitive cell and folds its bands.", "That is with the moments along c, and is only an estimate, since a magnet's band edges may be other states in the two methods.", "The remaining notes are on the crystal's structure and ground state.", "r²SCAN+U can choose the wrong magnetic order, or give one to a crystal that really has none."], "structure": {"cell": {"a": 5.119, "c": 6.54}, "sites": [["Bi", "1a", 0, 0, 0], ["Co", "1b", 0, 0, 0.5], ["P", "2d", "1/3", "2/3", 0.23], ["O", "2d", "1/3", "2/3", 0.9971], ["O", "6i", 0.1687, 0.8313, 0.3046]], "relaxed_in": "r²SCAN+U (U = 2.3 eV on Co)", "starting_structure": "a calculated one from the Alexandria database"}, "values": {"band_gap_eV": 2.24, "gap_type": "indirect", "least_direct_gap_eV": 2.33, "band_gap_with_spin_orbit_eV": 2.21, "sizes_of_the_largest_moments_within_atomic_spheres_μB": {"Co": 3.18}}, "ground_state": {"method": "r²SCAN+U", "program": "dft", "energy_above_hull_meV_per_atom": 103, "band_gap_eV": 1.09, "band_gap_with_spin_orbit_eV": 1.06, "magnetic_order": "antiferromagnetic", "kind_of_order_is_decided_in_this_method": false}, "notes_on_the_results": {"notes": ["The gap with spin–orbit coupling is HSE06's, less the 0.03 eV that the coupling takes from the gap in r²SCAN+U on this structure."]}, "run_times": {"this_property": ["HSE06 single point with band energies (24 atoms, 24 k-points, bands at 5 k-points, spin-polarised): 68 s on 16 vCPUs (AMD EPYC)."]}}